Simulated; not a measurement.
{"fragment": "CH3CHCH", "formula": "C3H5", "face": "Al₃Ti(110)", "about": "Part of a network of reactions for the thermal atomic layer deposition of Al3Ti on itself. The slab was cut from the crystal at rev-vdW-DF2's lattice (a = 3.833, c = 8.610 Å), and is 8.1 Å thick, with its lowest 57% of atoms held and Al outermost. In rev-vdW-DF2 it had the lowest surface energy of 23 endings of 9 low-index faces that aren't polar, each in its smallest cell, at chemical potentials midway between those of the film's equilibria with its two neighbouring solids. In rev-vdW-DF2's tests of this slab with Cl, CO and an adatom, a finer k-mesh than the energies' moved an energy of adsorption by up to 0.03 eV (1.9%), a wider cell (where the site was the same) by 0.007 eV (0.5%), and more held layers by 0.07 eV (4.5%), where the percentages are of those energies' mean size.", "method": "Plane-wave PAW DFT. rev-vdW-DF2 made the structures and vibrations, from starts that learned potentials proposed, and r²SCAN+rVV10, optB88-vdW and RPBE are single points on those structures. optB88-vdW is close kin to rev-vdW-DF2, so their agreement shows little, and RPBE has no dispersion, so it binds large fragments too weakly. A star marks what is adsorbed. Each fragment is alone in its cell on a clean face, where a film that grows is crowded and rough. Energies are electronic, with no zero-point energy unless they say so. The slab is Al66Ti18, with its lowest 48 atoms held, in a cell of 1.40 nm² by 25 Å, with a dipole correction. Its k-mesh is 2×2 shifted for structures and 3×3 shifted for energies, which are extrapolated from a Gaussian smearing of 0.2 eV. Each energy had a search for lower electronic states. rev-vdW-DF2's also tested for a magnet, and the other methods have spin only where it found one. Free molecules and solids were relaxed in rev-vdW-DF2 too, in cells and meshes of their own, and each method has one cutoff for them and the slab. Atoms count as bonded within 1.22 times the sum of their covalent radii plus 0.1 Å, and hollows of different stacking aren't told apart. Wavenumbers are with the slab held still, so by the reduced mass the stretch of a bond to one of its atoms is too low, by up to about half where that atom is much the lighter.", "search": "The learned potential PET-MAD relaxed 112 starts, which were made by docking it at random sites. It then tried 64 changes to the lowest. Another learned potential relaxed 144 more starts. DFT relaxed 5 of the proposed structures.", "known_errors": ["Against 9 binding energies of H, O and small molecules on Ru, Rh and Ir, derived from measurements, the mean absolute error was 0.33 eV (29% of the mean size) in rev-vdW-DF2, 0.49 (43%) in r²SCAN+rVV10, 0.33 (29%) in optB88-vdW and 0.29 (25%) in RPBE. In rev-vdW-DF2, all of them were too strong. RPBE's error is mostly that of NH₃ and two alkanes, which it binds too weakly or not at all. In rev-vdW-DF2, 7 differences between them of over 0.2 eV (0.61 on average) were 25% off, and 100% had the right sign. So rev-vdW-DF2 missed our pass mark (0.2 eV and 25%, with differences under 50% off and 85% right in sign). Trends between faces are barely tested. No measured case had a halogen, a precursor or a large ligand, or was on Mo or a compound.", "A random 75 early fragments were searched again, about three times as hard and from another seed. In rev-vdW-DF2 that found a state over 0.1 eV lower (3% of a mean formation energy) in 6 of them, by at most 0.8 eV. The larger ones among them had had about 50 to 65 starts on PET-MAD, where later ones have 112."], "formation_energy_eV": {"reaction": "3 CH4(g) → CH3CHCH* + 3.5 H2(g)", "rev-vdW-DF2": 2.64, "r²SCAN+rVV10": 2.93, "optB88-vdW": 2.6, "RPBE": 3.59, "range": "0.99 eV, 34% of their mean size (0.33 eV without RPBE)", "signs": "agree"}, "in_rev-vdW-DF2": {"bonded": "C to 2 Al and 1 Ti; H to 1 Ti; C to 1 Al", "bonds_to_the_slab_Å": {"C1–Al(s)": [1.99, 2.1], "C1–Ti(s)": [2.4], "H2–Ti(s)": [2.05], "C3–Al(s)": [2.24]}, "own_bonds_Å": {"C1–H2": 1.14, "C1–C3": 1.42, "C3–H4": 1.1, "C3–C5": 1.5, "C5–H6": 1.1, "C5–H7": 1.1, "C5–H8": 1.1}, "bader_charge_e": -1.37, "bader_charges_e": {"C1": -1.17, "H2": -0.02, "C3": -0.26, "H4": 0.03, "C5": 0.02, "H6": 0.0, "H7": 0.01, "H8": 0.01}, "work_function_eV": {"clean": 4.3, "with_it": 3.98}, "d_band_centre_of_the_bonded_atoms_when_clean_eV": 1.23, "largest_move_of_a_slab_atom_Å": 0.2, "wavenumbers_cm-1": "76 94 151 187 258 281 434 562 691 763 902 989 1047 1200 1301 1350 1377 1420 1437 2502 2908 2964 2998 3012", "poses_and_their_eV_above_it_on_the_structures_mesh": [["C to 2 Al and 1 Ti; H to 1 Ti; C to 1 Al", 0.0], ["C to 2 Al; C to 1 Al", 0.05], ["C to 2 Al; C to 1 Al", 0.08], ["C to 2 Al and 1 Ti; C to 1 Al and 1 Ti", 0.11]], "structure_Å": "C1 0.00 0.00 0.94; H2 0.08 1.13 0.91; C3 0.73 -0.51 2.04; H4 0.48 -1.51 2.41; C5 1.56 0.35 2.95; H6 2.00 1.20 2.41; H7 2.37 -0.22 3.42; H8 0.93 0.75 3.76; Ti(s) 0.06 1.19 -1.14; Al(s) -1.44 -1.02 0.01; Al(s) 1.58 -1.04 0.03"}, "run_times": ["a search for a fragment's poses with the learned potential PET-MAD (92 atoms): 507 s on 16 vCPUs (AMD EPYC).", "relaxations with a learned potential, and not DFT (92 atoms): 13 s on one shared H100.", "rev-vdW-DF2 relaxation of a slab, 6 runs (84 to 92 atoms): 22 to 324 s each on 16 vCPUs (AMD EPYC, Intel Xeon).", "rev-vdW-DF2 single point on a slab, with a search for lower electronic states, 4 runs (84 to 92 atoms): 16 to 335 s each on 16 vCPUs (AMD EPYC, Intel Xeon).", "r²SCAN+rVV10 single point on a slab, with a search for lower electronic states, 2 runs (84 to 92 atoms): 87 to 123 s each on 16 vCPUs (AMD EPYC).", "optB88-vdW single point on a slab, with a search for lower electronic states, 2 runs (84 to 92 atoms): 23 to 59 s each on 16 vCPUs (AMD EPYC).", "RPBE single point on a slab, with a search for lower electronic states, 2 runs (84 to 92 atoms): 21 to 36 s each on 16 vCPUs (AMD EPYC).", "rev-vdW-DF2 force constants of an adsorbate by finite differences in the DFT code, 2 runs (92 atoms): 326 to 712 s each on 16 vCPUs (AMD EPYC, Intel Xeon)."]}